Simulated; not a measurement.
{"formula": "Li2FeV(PO4)2F2", "space_group": "P-1", "property": "effective masses", "method": {"name": "r²SCAN+U without spin–orbit coupling or phonons, as the bare bands' conductivity masses, averaged over each edge's carriers at 300 K", "program": "The DFT code and BoltzTraP2 26.3.1"}, "notes": ["A carrier's mass is the harmonic mean over directions.", "The distance to the next band is the least at one k-point, among the states within 0.1 eV of the edge.", "The moments are held in their order, which a real crystal may have lost at 300 K. Another order, even of nearly the same energy, can halve or double a heavy mass.", "Values are capped at 50 mₑ. A heavier mass is only rough, and the interpolation's noise can make it far too light.", "These masses can depend strongly on the U, and with the same U two codes differed by a quarter in one of our tests. Real carriers in such a crystal may hop as small polarons, which are left out.", "The remaining notes are on the crystal's structure and ground state.", "In our tests on oxides, the gap in r²SCAN with a U missed measured ones by 0.5 eV on average, and was about as often too wide as too narrow.", "r²SCAN+U can choose the wrong magnetic order, or give one to a crystal that really has none."], "caution": "Some of these results are doubtful; see the notes after them.", "structure": {"cell": {"a": 5.145, "b": 5.311, "c": 7.283, "alpha": 106.95, "beta": 108.61, "gamma": 98.01}, "sites": [["Li", "2i", 0.2695, 0.6182, 0.6856], ["Fe", "1a", 0, 0, 0], ["V", "1b", 0, 0, 0.5], ["P", "2i", 0.3219, 0.6405, 0.2638], ["O", "2i", 0.1234, 0.6628, 0.3879], ["O", "2i", 0.2479, 0.7847, 0.1095], ["O", "2i", 0.3128, 0.3406, 0.1606], ["O", "2i", 0.3688, 0.2397, 0.5778], ["F", "2i", 0.1334, 0.9299, 0.7655]], "relaxed_in": "r²SCAN+U (U = 2.5 eV on Fe and 1 eV on V)", "starting_structure": "a calculated one from the Alexandria database"}, "values": {"electron_mass_mₑ": 44, "electron_masses_by_direction_mₑ": {"at 7° from c": 21, "at 17° from the normal to the bc plane": "over 50", "normal to the ac plane": "over 50"}, "electron_density_of_states_mass_mₑ": 19, "effective_density_of_conduction_states_at_300_K_per_cm3": 2.1e+21, "distance_to_the_next_conduction_band_of_its_spin_eV": 0.0, "hole_mass_mₑ": 21, "hole_masses_by_direction_mₑ": {"at 19° from [101]": 10, "at 2° from [10−1]": 25, "normal to the ac plane": "over 50"}, "hole_density_of_states_mass_mₑ": 14, "effective_density_of_valence_states_at_300_K_per_cm3": 1.4e+21, "distance_to_the_next_valence_band_of_its_spin_eV": 0.26}, "ground_state": {"method": "r²SCAN+U", "program": "dft", "energy_above_hull_meV_per_atom": 0, "magnetic_order": "antiferromagnetic"}, "notes_on_the_results": {"notes": ["Electrons: 20.7 mₑ at 7° from c, 54 at 17° from the normal to the bc plane and 900 normal to the ac plane, with a harmonic mean of 44.1. Their density-of-states mass, with all bands and valleys, is 19.1 mₑ. At the edge's own wavevector, the next band of its spin lies 0.03 eV higher. Among the states within 0.1 eV of the edge, that vertical distance falls to zero.", "Holes: 9.98 mₑ at 19° from [101], 24.6 at 2° from [10−1] and 790 normal to the ac plane, with a harmonic mean of 21.1. Their density-of-states mass, with all bands and valleys, is 14.5 mₑ. At the edge's own wavevector, the next band of its spin lies 0.35 eV lower. Among the states within 0.1 eV of the edge, that vertical distance falls to about 0.26 eV.", "The gap of these bands, 1.51 eV, is well under HSE06's, 2.77, but HSE06 can overstate the gaps of such compounds, so either may be the nearer.", "The magnetic cell is twice as large as the crystal's primitive cell. That folds the bands, so the next band can be the same one, brought from another wavevector."], "on_the_method": {"known_error": "We have no test on magnets or on bands as narrow as its electrons' and holes', whose masses depend strongly on the functional and the U, and whose real carriers often hop as small polarons."}}, "run_times": {"this_property": ["r²SCAN+U single point with band energies, 4 runs (32 atoms, 135 k-points, spin-polarised): from 53 s (bands at 86 k-points) to 1.8 min (bands at 320 k-points) on 16 vCPUs (AMD EPYC), summing to 5.1 min.", "BoltzTraP2, band interpolation and Boltzmann transport (32 atoms, 12 bands, 240 irreducible k-points): 7 s on 4 vCPUs (Intel Xeon).", "Together these used 82 vCPU-minutes."]}}